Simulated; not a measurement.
{"film": "amorphous In–Ga–Zn oxide (In:Ga:Zn = 3:1:2)", "defect": "one added H", "method": "Plane-wave PAW DFT in VASP 6.6.1, with the potentials In_d, Ga_d_GW, Zn, O and H, at 450 eV, in a periodic amorphous cell of about 72 metal atoms, made self-consistent at the one k-point (¼, ¼, ¼). Each run begins with a rough one in PBEsol, which in a charged cell gives a BRMIX warning, as it starts from neutral atoms. Every run is a single point at a structure that r²SCAN relaxed in our DFT code, in a cell that a learned potential had quenched. A defect's structure is a minimum from a search about one site. It needn't be the lowest there, nor its charge the stable one. The cell has one defect for about 100 O, and a uniform background cancels any charge. Its O are matched to the perfect film's by the least movement, which also names any vacant site, and a distance from the defect is from the nearest of that site and its H. r²SCAN and LAK are meta-GGAs, and HSE06 is a screened hybrid. A shift is a core electron's binding energy, as XPS sees it, less its element's mean in the perfect cell. An initial-state shift has no hole, and is that of the depth of r²SCAN's 1s level, for the metals too. A shift with the hole comes from the cost in total energy of taking an electron from one atom's O 1s, In 3d, Ga 2p or Zn 2p shell and out of the cell, while the valence electrons relax, without spin, and the atoms and the other core electrons are held. That cost less the 1s level's depth is set against its mean over eight O, or two atoms of that metal, drawn at random from the perfect cell, and the difference is added to the initial-state shift. A defect's cell is aligned with the perfect one on the levels of the half of the atoms that lie furthest from the defect. The atoms described are any hydroxyl's O, the nearest metal to any H on metal and, where electrons are trapped, the nearby metal or pair of metals whose spheres gain most s electrons in r²SCAN. Beside an H, those must also match the metals that hold the electrons in our DFT code. If that leaves no O or no metal, the most changed one is added, which is that within 4 Å whose 1s level the defect moves most, up or down. In, Ga and Zn count as bonded to O within 2.65, 2.35 and 2.5 Å, and to H within 2.45, 2.2 and 2.25, and H to O within 1.3.", "film's_making": "The film is modelled by 7 cubic, periodic and stoichiometric cells of 168 atoms, with no surface and no hydrogen of their own. A learned potential cooled each from a melt, at 10 K/ps from 1,900 to 700 K, at no pressure. 1 more of this film's cells was dropped for beginning to crystallise. r²SCAN relaxed the cells to zero pressure, though a cube keeps a shear stress of about 1 GPa, and aged them: it put a vacancy (neutral, and +2) or a proton at each O, or a hydride beside each metal atom, relaxed, undid that and relaxed again, and kept any form that was over 0.04 eV lower with no O–O or metal–metal bond. A wider search can still find lower ones. A sputtered or ALD film isn't made so, and its structure may differ.", "known_errors": "An initial-state shift can have the wrong sign beside a defect: in our first 450 or so defects, r²SCAN's hole added 0.4 to 1.0 eV at a hydroxyl, and took 0.3 to 1.0 eV from a metal with trapped electrons, 0.2 ± 0.1 from a hydride's metal and 0.1 ± 0.2 from an O beside a vacancy. Beside a charged defect that was alone, with no free carriers, the shifts would be roughly 0.2 eV higher for each positive charge and lower for each negative one, which can be 100% of them, and that isn't added. The few drawn atoms leave the zero of the shifts with a hole unsure by about 0.04 eV, or 8% of a shift of 0.5 eV. In five defects' cells, a cutoff of 600 eV or four k-points moved r²SCAN's shifts by at most 0.01 eV, or 2% of their mean size. Between gases, such shifts were within about 5% of those of PySCF with all electrons, though each metal had only two or three gases. No larger cell was tried, and no second code has repeated a film.", "lab_check": "Against hydroxyls' measured O 1s shifts in eight crystalline hydroxides and oxyhydroxides, r²SCAN's were 14% (0.16 eV) off on average, mostly too small, which passes our bar of 25%. LAK's and HSE06's were 12% off. In amorphous InGaZnO₄, ZnGa₂O₄ and ZnAl₂O₄, seven separations of O 1s from a metal's line, less the same in that metal's own oxide, were 92% (0.23 eV) off in r²SCAN, which misses that bar, though the sources themselves scatter by 0.1 to 0.3 eV. The shifts of metal–metal bonds in GaSe and InSe had the right sign and were 33% too small, but are too few for a test. No shift at a vacancy or a hydride was checked.", "series": "XPS shifts: added H atoms in amorphous In–Ga–Zn oxide (In:Ga:Zn = 3:1:2)", "cell": {"name": "cell 5, site 79", "atoms_with_no_defect": "In36 Ga12 Zn24 O96", "side_Å": 13.01, "film's_density_g/cm³": 6.19}, "charge": "+1", "hydrogen_is": "a hydroxyl", "atoms_within_4_Å_of_the_defect_or_described_below,_by_their_numbers_in_this_cell,_xyz_in_Å": "H 168: 0.00 0.00 0.00; O 149: 0.64 -0.69 -0.25; O 133: -0.39 1.16 2.05; O 159: -1.90 1.39 -0.48; Zn 62: 1.60 -1.50 1.29; O 97: 2.05 1.72 -0.15; In 20: 0.15 -1.78 -2.05; Ga 37: 2.62 0.16 -1.06; Ga 45: -1.87 1.90 1.31; In 24: 1.53 1.90 1.87; O 107: -1.36 -0.55 -2.82; O 74: 1.99 -0.10 2.52; O 79: -1.61 -1.56 2.34; Zn 65: -2.15 -2.42 0.70; Zn 61: -0.08 -0.27 3.41; In 35: -3.03 0.12 -1.64; O 105: 2.16 -0.81 -2.57; O 162: -1.19 -3.16 -0.86; O 112: 3.28 -1.44 0.05; O 138: -3.50 -1.22 -0.11; Zn 57: 1.46 3.13 -1.54; O 111: 1.29 -3.31 1.76", "about_this_form": ["This form is a minimum in r²SCAN, but not in HSE06. Relaxing it in HSE06 in our DFT code led to another structure, with a move of 0.6 Å and a formation energy about 0.1 eV lower. All values here, HSE06's included, are at r²SCAN's structure."], "atoms": [{"line": "O 1s of atom 149", "is": "a hydroxyl's O", "neighbours_(and_how_many_O_each_metal_has)": "Zn at 1.99 Å (4 O), In at 2.16 Å (6 O), Ga at 2.30 Å (5 O); H at 0.973 Å", "from_the_defect_Å": 0.97, "in_the_perfect_film": "Zn at 1.92 Å (4 O), Ga at 1.92 Å (5 O), In at 2.05 Å (6 O)", "moved_from_there_Å": 0.32, "initial-state_shift_in_r²SCAN_eV": 1.06, "of_which_the_change_from_the_perfect_film_eV": 1.54, "shift_with_the_hole_eV": {"r²SCAN": 1.78, "LAK": 1.91, "HSE06": 1.8}}, {"line": "Ga 2p of atom 37", "is": "the most changed metal within 4 Å", "neighbours": "O at 1.85, 1.89, 1.92, 2.06 and 2.30 Å; nearest metal Zn at 3.05 Å", "from_the_defect_Å": 2.83, "in_the_perfect_film": "O at 1.90, 1.92, 1.97, 1.97 and 2.14 Å; nearest metal Zn at 2.91 Å", "moved_from_there_Å": 0.09, "initial-state_shift_in_r²SCAN_eV": 0.59, "of_which_the_change_from_the_perfect_film_eV": 0.4, "shift_with_the_hole_eV": {"r²SCAN": 0.56, "LAK": 0.61, "HSE06": 0.58}}], "other_atoms_within_4_Å": {"columns": "the atom (and its neighbours), its distance from the defect in Å, its initial-state shift in r²SCAN, and the change in that from the perfect film, in eV", "rows": ["O 133 (InGaZn) 2.39 -0.28 0.15", "O 159 (In2Ga) 2.40 0.02 0.08", "Zn 62 (4 O) 2.54 0.46 0.35", "O 97 (In2GaZn) 2.68 0.30 0.19", "In 20 (6 O) 2.72 -0.07 0.23", "Ga 45 (4 O) 2.97 -0.26 0.05", "In 24 (5 O) 3.07 0.13 0.08", "O 107 (In2Ga) 3.18 -0.31 -0.01", "O 74 (In2Zn2) 3.21 0.21 0.08", "O 79 (InZn3) 3.24 -0.20 0.12", "Zn 65 (4 O) 3.32 0.20 0.29", "Zn 61 (6 O) 3.42 -0.22 0.13", "In 35 (5 O) 3.44 -0.04 0.04", "O 105 (InGaZn2) 3.45 0.08 0.30", "O 162 (In3Zn) 3.48 0.23 0.12", "O 112 (Ga2Zn2) 3.58 1.08 0.47", "O 138 (InGaZn) 3.71 0.00 0.08", "Zn 57 (4 O) 3.78 -0.24 0.02", "O 111 (In2Zn) 3.97 0.26 0.15"]}, "initial-state_shifts_in_r²SCAN_of_the_cell's_95_O_other_than_a_hydroxyl's": {"mean_change_from_the_perfect_film_of_the_11_within_4_Å_eV": 0.16, "greatest_eV": {"here": 1.08, "at_the_same_sites_in_the_perfect_film": 0.76}, "number_over_+0.8_eV": {"here": 4, "at_the_same_sites_in_the_perfect_film": 0}}, "rough_addition_to_the_shifts_beside_the_defect_if_it_were_alone,_with_no_background_or_free_carriers,_as_a_point_charge_in_the_film's_calculated_static_permittivity_eV": 0.19, "mean_seconds_for_one_hole_on_16_vCPUs,_with_the_last_two_starting_from_r²SCAN's_orbitals": {"the start in PBEsol": 240, "r²SCAN": 423, "LAK": 636, "HSE06": 2785}, "run_times": ["r²SCAN ground state, with core levels and field gradients, in VASP, 2 runs (168 to 169 atoms): 627 to 713 s each on 16 vCPUs (AMD EPYC).", "single points with a core hole in r²SCAN, then LAK, then HSE06, in VASP, 2 runs (169 atoms): 4,002 to 4,169 s each on 16 vCPUs (AMD EPYC).", "LAK ground state, with core levels and field gradients, in VASP (169 atoms): 826 s on 16 vCPUs (AMD EPYC).", "HSE06 ground state, with core levels and field gradients, in VASP (169 atoms): 4,007 s on 16 vCPUs (AMD EPYC)."]}